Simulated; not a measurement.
{"formula": "LaIrSiN", "space_group": "P4/nmm", "property": "Mössbauer parameters", "of": {"nucleus": "193Ir"}, "method": {"name": "r²SCAN", "program": "dft", "known_error": "These runs use's own PAW data, which differ from the ground state's."}, "notes": ["Spin–orbit coupling is left out, which can move the gradients at and beside Ir. In our tests it moved some heavy elements' by next to nothing, and Bi's in Bi₂Se₃ by over half."], "structure": {"origin_choice": 2, "cell": {"a": 4.019, "c": 8.21}, "sites": [["La", "2c", 0.25, 0.25, 0.3385], ["Ir", "2a", 0.75, 0.25, 0], ["Si", "2c", 0.25, 0.25, 0.8469], ["N", "2c", 0.25, 0.25, 0.634]], "relaxed_in": "r²SCAN", "starting_structure": "a calculated one from the Alexandria database"}, "values": {"sites": {"Ir": {"isomer_shift_mm_per_s": 0.16, "quadrupole_splitting_mm_per_s": 1.86, "Vzz_1e21_V_per_m2": 12.1, "asymmetry": 0, "Vzz_axis": "along c"}}}, "ground_state": {"method": "r²SCAN", "program": "dft", "energy_above_hull_meV_per_atom": 0, "magnetic_order": "none"}, "notes_on_the_results": {"notes": ["The parameters are for atoms at rest. Velocities are for the γ ray of 73 keV. The splitting has the sign of eQVzz, for the ground level's tabulated quadrupole moment Q of +751 mb (Stone, IAEA, INDC(NDS)-0833, 2021).", "By Löwdin's projections in the DFT code, Ir's d orbitals hold 8.10 electrons, and dxy + dx²−y² − (dxz + dyz)/2 − dz² is −0.15, with z along the axis of Vzz. These counts move charge from anions to cations, so they compare only between sites with like neighbours, and to about 0.03 electron. A positive imbalance makes Vzz more positive, but uneven p orbitals, which aren't counted, often outweigh it.", "The isomer shift is against Ir metal, from the density at the nucleus by a straight line that is fitted to the measured shifts of 7 sites. So few sites make the known error itself unsure, and five of them are complex ions, which we calculated in salts of our own choice."]}, "run_times": {"this_property": ["r²SCAN single point with electric field gradients (8 atoms, 2,800 k-points): 62 s on 4 vCPUs (Intel Xeon).", "r²SCAN single point with electric field gradients on a coarser k-mesh as a check (8 atoms, 1,440 k-points): 55 s on 4 vCPUs (Intel Xeon).", "r²SCAN single point (8 atoms, 648 k-points): 18 s on 4 vCPUs (AMD EPYC).", "Together these used 9.0 vCPU-minutes."]}}